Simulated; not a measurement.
{"series": "Ions by the loss of H from MH(OH), in the gas", "what_changes": "the central atom, M", "about": "These values are gathered from the members' own records, and the series may have further members that aren't given here. A pair of members is compared in the methods that have both. The methods disagree on it if two put it in opposite orders, each by more than any stated margin, and it's otherwise too close to tell if one is within that margin. Signs are counted likewise. A percentage is null where the mean size is within the margin. Agreement between methods doesn't show that they're right.", "quantities": [{"quantity": "the threshold at 0 K of dissociative attachment, with the electron on what is lost, in eV", "methods_and_checks": ["A threshold is the least energy that an electron has to bring for the parts at rest, with no barrier or resonance calculated, and a negative one means that the step gives out energy. Single points in PySCF, in a triple-zeta basis with diffuse functions (quadruple zeta for CCSD(T)), on ωB97X-D3(BJ) structures, with a shared spin–orbit shift and, unless the value is vertical, zero-point energy. A member may never have been made. Each ion has the lowest form that any start reached. Other isomers weren't searched for, and may lie lower. Thresholds of attachment aren't checked against measurements."], "members": [{"member": "e⁻ + MgH(OH) → Mg(OH) + H⁻", "ωB97M-V": 2.32, "PBE0-D3(BJ)": 2.2, "r²SCAN-D4": 2.15, "B2GP-PLYP-D3(BJ)": 2.35, "CCSD(T)": 2.25}, {"member": "e⁻ + ZnH(OH) → Zn(OH) + H⁻", "ωB97M-V": 2.74, "PBE0-D3(BJ)": 2.74, "r²SCAN-D4": 2.72, "B2GP-PLYP-D3(BJ)": 2.86, "CCSD(T)": 2.77}, {"member": "e⁻ + BH(OH) → B(OH) + H⁻", "ωB97M-V": 1.46, "PBE0-D3(BJ)": 1.92, "r²SCAN-D4": 1.95, "B2GP-PLYP-D3(BJ)": 1.88, "CCSD(T)": 1.54}, {"member": "e⁻ + AlH(OH) → Al(OH) + H⁻", "ωB97M-V": 0.54, "PBE0-D3(BJ)": 0.93, "r²SCAN-D4": 1.03, "B2GP-PLYP-D3(BJ)": 0.94, "CCSD(T)": 0.73}, {"member": "e⁻ + GaH(OH) → Ga(OH) + H⁻", "ωB97M-V": 0.23, "PBE0-D3(BJ)": 0.47, "r²SCAN-D4": 0.53, "B2GP-PLYP-D3(BJ)": 0.48, "CCSD(T)": 0.29}, {"member": "e⁻ + InH(OH) → In(OH) + H⁻", "ωB97M-V": 0.13, "PBE0-D3(BJ)": 0.3, "r²SCAN-D4": 0.34, "B2GP-PLYP-D3(BJ)": 0.22, "CCSD(T)": 0.09}, {"member": "e⁻ + SiH(OH) → Si(OH) + H⁻", "ωB97M-V": 2.41, "PBE0-D3(BJ)": 2.39, "r²SCAN-D4": 2.33, "B2GP-PLYP-D3(BJ)": 2.54, "CCSD(T)": 2.43}, {"member": "e⁻ + GeH(OH) → Ge(OH) + H⁻", "ωB97M-V": 2.08, "PBE0-D3(BJ)": 2.17, "r²SCAN-D4": 2.12, "B2GP-PLYP-D3(BJ)": 2.27, "CCSD(T)": 2.16}, {"member": "e⁻ + PH(OH) → P(OH) + H⁻", "ωB97M-V": 2.38, "PBE0-D3(BJ)": 2.45, "r²SCAN-D4": 2.38, "B2GP-PLYP-D3(BJ)": 2.52, "CCSD(T)": 2.37}, {"member": "e⁻ + AsH(OH) → As(OH) + H⁻", "ωB97M-V": 2.05, "PBE0-D3(BJ)": 2.17, "r²SCAN-D4": 2.13, "B2GP-PLYP-D3(BJ)": 2.22, "CCSD(T)": 2.07}], "agreement": {"margin": 0.05, "all methods": {"on_each_member's_sign": {"agree": 10, "disagree": 0}, "on_each_pair's_order": {"agree": 41, "disagree": 1, "too_close_to_tell": 3}}, "PBE0-D3(BJ) against ωB97M-V": {"on_each_member's_sign": {"agree": 10, "disagree": 0}, "on_each_pair's_order": {"agree": 41, "disagree": 0, "too_close_to_tell": 4}, "mean_difference": 0.14, "mean_absolute_difference_as_percent_of_the_mean_size": 10.3, "mean_absolute_difference_in_changes_between_members_as_percent_of_their_mean_size": 19.0}, "r²SCAN-D4 against ωB97M-V": {"on_each_member's_sign": {"agree": 10, "disagree": 0}, "on_each_pair's_order": {"agree": 41, "disagree": 0, "too_close_to_tell": 4}, "mean_difference": 0.134, "mean_absolute_difference_as_percent_of_the_mean_size": 11.5, "mean_absolute_difference_in_changes_between_members_as_percent_of_their_mean_size": 24.1}, "B2GP-PLYP-D3(BJ) against ωB97M-V": {"on_each_member's_sign": {"agree": 10, "disagree": 0}, "on_each_pair's_order": {"agree": 43, "disagree": 0, "too_close_to_tell": 2}, "mean_difference": 0.194, "mean_absolute_difference_as_percent_of_the_mean_size": 11.9, "mean_absolute_difference_in_changes_between_members_as_percent_of_their_mean_size": 12.9}, "CCSD(T) against ωB97M-V": {"on_each_member's_sign": {"agree": 10, "disagree": 0}, "on_each_pair's_order": {"agree": 43, "disagree": 0, "too_close_to_tell": 2}, "mean_difference": 0.036, "mean_absolute_difference_as_percent_of_the_mean_size": 3.7, "mean_absolute_difference_in_changes_between_members_as_percent_of_their_mean_size": 7.4}}}, {"quantity": "the threshold at 0 K of dissociative ionisation, in eV", "methods_and_checks": ["A threshold is the least energy that an electron has to bring for the parts at rest, with no barrier or resonance calculated, and a negative one means that the step gives out energy. Single points in PySCF, in a triple-zeta basis with diffuse functions (quadruple zeta for CCSD(T)), on ωB97X-D3(BJ) structures, with a shared spin–orbit shift and, unless the value is vertical, zero-point energy. A member may never have been made. Each ion has the lowest form that any start reached. Other isomers weren't searched for, and may lie lower. The check that follows covers only the members that are marked as within it. On 16 measured thresholds of dissociative ionisation (of halomethanes, three hydrides and three carbonyls), ωB97M-V is off by a mean of 0.25 eV (2.1%), which passes the limit of 3% that was set beforehand, as do its trends."], "members": [{"member": "e⁻ + MgH(OH) → Mg(OH)⁺ + H + 2 e⁻", "ωB97M-V": 10.41, "PBE0-D3(BJ)": 10.33, "r²SCAN-D4": 10.31, "B2GP-PLYP-D3(BJ)": 10.32, "CCSD(T)": 10.35}, {"member": "e⁻ + ZnH(OH) → Zn(OH)⁺ + H + 2 e⁻", "ωB97M-V": 12.14, "PBE0-D3(BJ)": 12.04, "r²SCAN-D4": 12.26, "B2GP-PLYP-D3(BJ)": 12.02, "CCSD(T)": 12.09}, {"member": "e⁻ + BH(OH) → B(OH)⁺ + H + 2 e⁻", "ωB97M-V": 11.95, "PBE0-D3(BJ)": 11.99, "r²SCAN-D4": 11.98, "B2GP-PLYP-D3(BJ)": 11.92, "CCSD(T)": 12.02}, {"member": "e⁻ + AlH(OH) → Al(OH)⁺ + H + 2 e⁻", "ωB97M-V": 10.37, "PBE0-D3(BJ)": 10.4, "r²SCAN-D4": 10.42, "B2GP-PLYP-D3(BJ)": 10.31, "CCSD(T)": 10.42}, {"member": "e⁻ + GaH(OH) → Ga(OH)⁺ + H + 2 e⁻", "ωB97M-V": 10.62, "PBE0-D3(BJ)": 10.55, "r²SCAN-D4": 10.7, "B2GP-PLYP-D3(BJ)": 10.56, "CCSD(T)": 10.68}, {"member": "e⁻ + InH(OH) → In(OH)⁺ + H + 2 e⁻", "ωB97M-V": 10.0, "PBE0-D3(BJ)": 9.85, "r²SCAN-D4": 9.97, "B2GP-PLYP-D3(BJ)": 9.88, "CCSD(T)": 9.98}, {"member": "e⁻ + SiH(OH) → Si(OH)⁺ + H + 2 e⁻", "ωB97M-V": 9.6, "PBE0-D3(BJ)": 9.75, "r²SCAN-D4": 9.82, "B2GP-PLYP-D3(BJ)": 9.63, "CCSD(T)": 9.78}, {"member": "e⁻ + GeH(OH) → Ge(OH)⁺ + H + 2 e⁻", "ωB97M-V": 9.62, "PBE0-D3(BJ)": 9.67, "r²SCAN-D4": 9.77, "B2GP-PLYP-D3(BJ)": 9.6, "CCSD(T)": 9.76}, {"member": "e⁻ + PH(OH) → P(OH)⁺ + H + 2 e⁻", "ωB97M-V": 11.43, "PBE0-D3(BJ)": 11.57, "r²SCAN-D4": 11.65, "B2GP-PLYP-D3(BJ)": 11.43, "CCSD(T)": 11.54}, {"member": "e⁻ + AsH(OH) → As(OH)⁺ + H + 2 e⁻", "ωB97M-V": 11.14, "PBE0-D3(BJ)": 11.23, "r²SCAN-D4": 11.34, "B2GP-PLYP-D3(BJ)": 11.09, "CCSD(T)": 11.21}], "agreement": {"margin": 0.05, "all methods": {"on_each_member's_sign": {"agree": 10, "disagree": 0}, "on_each_pair's_order": {"agree": 42, "disagree": 0, "too_close_to_tell": 3}}, "PBE0-D3(BJ) against ωB97M-V": {"on_each_member's_sign": {"agree": 10, "disagree": 0}, "on_each_pair's_order": {"agree": 42, "disagree": 0, "too_close_to_tell": 3}, "mean_difference": 0.01, "mean_absolute_difference_as_percent_of_the_mean_size": 0.8, "mean_absolute_difference_in_changes_between_members_as_percent_of_their_mean_size": 11.5}, "r²SCAN-D4 against ωB97M-V": {"on_each_member's_sign": {"agree": 10, "disagree": 0}, "on_each_pair's_order": {"agree": 43, "disagree": 0, "too_close_to_tell": 2}, "mean_difference": 0.094, "mean_absolute_difference_as_percent_of_the_mean_size": 1.1, "mean_absolute_difference_in_changes_between_members_as_percent_of_their_mean_size": 11.9}, "B2GP-PLYP-D3(BJ) against ωB97M-V": {"on_each_member's_sign": {"agree": 10, "disagree": 0}, "on_each_pair's_order": {"agree": 43, "disagree": 0, "too_close_to_tell": 2}, "mean_difference": -0.052, "mean_absolute_difference_as_percent_of_the_mean_size": 0.5, "mean_absolute_difference_in_changes_between_members_as_percent_of_their_mean_size": 5.4}, "CCSD(T) against ωB97M-V": {"on_each_member's_sign": {"agree": 10, "disagree": 0}, "on_each_pair's_order": {"agree": 43, "disagree": 0, "too_close_to_tell": 2}, "mean_difference": 0.055, "mean_absolute_difference_as_percent_of_the_mean_size": 0.8, "mean_absolute_difference_in_changes_between_members_as_percent_of_their_mean_size": 8.6}}}, {"quantity": "the threshold at 0 K of dissociative attachment, with the electron on what remains, in eV", "methods_and_checks": ["A threshold is the least energy that an electron has to bring for the parts at rest, with no barrier or resonance calculated, and a negative one means that the step gives out energy. Single points in PySCF, in a triple-zeta basis with diffuse functions (quadruple zeta for CCSD(T)), on ωB97X-D3(BJ) structures, with a shared spin–orbit shift and, unless the value is vertical, zero-point energy. A member may never have been made. Each ion has the lowest form that any start reached. Other isomers weren't searched for, and may lie lower. Thresholds of attachment aren't checked against measurements."], "members": [{"member": "e⁻ + MgH(OH) → Mg(OH)⁻ + H", "ωB97M-V": 1.89, "PBE0-D3(BJ)": 1.68, "r²SCAN-D4": 1.83, "B2GP-PLYP-D3(BJ)": 1.81, "CCSD(T)": 1.81}, {"member": "e⁻ + ZnH(OH) → Zn(OH)⁻ + H", "ωB97M-V": 1.93, "PBE0-D3(BJ)": 1.85, "r²SCAN-D4": 1.93, "B2GP-PLYP-D3(BJ)": 1.86, "CCSD(T)": 1.92}, {"member": "e⁻ + InH(OH) → In(OH)⁻ + H", "ωB97M-V": 0.86, "PBE0-D3(BJ)": 0.73, "r²SCAN-D4": 0.81, "B2GP-PLYP-D3(BJ)": 0.7, "CCSD(T)": 0.74}, {"member": "e⁻ + SiH(OH) → Si(OH)⁻ + H", "ωB97M-V": 2.86, "PBE0-D3(BJ)": 2.47, "r²SCAN-D4": 2.42, "B2GP-PLYP-D3(BJ)": 2.71, "CCSD(T)": 2.74}, {"member": "e⁻ + GeH(OH) → Ge(OH)⁻ + H", "ωB97M-V": 2.31, "PBE0-D3(BJ)": 2.08, "r²SCAN-D4": 2.05, "B2GP-PLYP-D3(BJ)": 2.24, "CCSD(T)": 2.28}, {"member": "e⁻ + PH(OH) → P(OH)⁻ + H", "ωB97M-V": 2.53, "PBE0-D3(BJ)": 2.5, "r²SCAN-D4": 2.54, "B2GP-PLYP-D3(BJ)": 2.53, "CCSD(T)": 2.51}, {"member": "e⁻ + AsH(OH) → As(OH)⁻ + H", "ωB97M-V": 2.01, "PBE0-D3(BJ)": 2.0, "r²SCAN-D4": 2.05, "B2GP-PLYP-D3(BJ)": 2.0, "CCSD(T)": 2.01}], "agreement": {"margin": 0.05, "all methods": {"on_each_member's_sign": {"agree": 7, "disagree": 0}, "on_each_pair's_order": {"agree": 18, "disagree": 1, "too_close_to_tell": 2}}, "PBE0-D3(BJ) against ωB97M-V": {"on_each_member's_sign": {"agree": 7, "disagree": 0}, "on_each_pair's_order": {"agree": 19, "disagree": 0, "too_close_to_tell": 2}, "mean_difference": -0.154, "mean_absolute_difference_as_percent_of_the_mean_size": 7.5, "mean_absolute_difference_in_changes_between_members_as_percent_of_their_mean_size": 21.8}, "r²SCAN-D4 against ωB97M-V": {"on_each_member's_sign": {"agree": 7, "disagree": 0}, "on_each_pair's_order": {"agree": 18, "disagree": 1, "too_close_to_tell": 2}, "mean_difference": -0.109, "mean_absolute_difference_as_percent_of_the_mean_size": 6.0, "mean_absolute_difference_in_changes_between_members_as_percent_of_their_mean_size": 26.6}, "B2GP-PLYP-D3(BJ) against ωB97M-V": {"on_each_member's_sign": {"agree": 7, "disagree": 0}, "on_each_pair's_order": {"agree": 20, "disagree": 0, "too_close_to_tell": 1}, "mean_difference": -0.0771, "mean_absolute_difference_as_percent_of_the_mean_size": 3.8, "mean_absolute_difference_in_changes_between_members_as_percent_of_their_mean_size": 10.1}, "CCSD(T) against ωB97M-V": {"on_each_member's_sign": {"agree": 7, "disagree": 0}, "on_each_pair's_order": {"agree": 20, "disagree": 0, "too_close_to_tell": 1}, "mean_difference": -0.0543, "mean_absolute_difference_as_percent_of_the_mean_size": 2.6, "mean_absolute_difference_in_changes_between_members_as_percent_of_their_mean_size": 8.4}}}]}